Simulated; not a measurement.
{"formula": "Ba2ZnMoO6", "space_group": "Fm-3m", "property": "point defect", "of": {"defect": "Mo on Zn's site"}, "method": {"name": "HSE06 supercell at one k-point, with the atoms held where r²SCAN left them after a search in PBEsol, and corrected for its size", "program": "VASP 6.6.1, with our DFT code for the band gap and the permittivities, and pydefect 0.10.1 for the correction", "known_error": "This sort of defect wasn't checked systematically, but donors' levels deeper than 0.1 eV were 0.3 eV from measured ones on average, and anion vacancies' 0.5 eV."}, "notes": ["Where Mo has a partly filled d or f shell, its levels are less sure, since its structures and spins come from semilocal functionals, and a hybrid too can misplace such a shell.", "Each charge's spin was chosen at a k-point that splits degenerate levels, and in PBEsol unless another came close there, so a higher one may be the true one. Only the nearest neighbours are listed, so longer bonds may be left out.", "In such a compound of Mo, HSE06's gap may be too wide as well as too narrow, and the levels' depths err with it.", "The remaining notes are on the crystal's structure and ground state.", "The gap in r²SCAN is typically 20 to 30% too narrow, by our tests."], "caution": "Some of these results are doubtful; see the notes after them.", "structure": {"cell": {"a": 8.111}, "sites": [["Ba", "8c", 0.25, 0.25, 0.25], ["Zn", "4a", 0, 0, 0], ["Mo", "4b", 0.5, 0.5, 0.5], ["O", "24e", 0.2626, 0, 0]], "relaxed_in": "r²SCAN", "starting_structure": "a calculated one from the Materials Cloud three-dimensional crystals database, as copied in the data set Massive Atomic Diversity"}, "values": {"host_band_gap_eV": 3.62, "stable_charges": null, "transition_levels": [{"charges": "+4/+3", "above_valence_band_eV": null, "below_conduction_band_eV": null}, {"charges": "+3/+1", "above_valence_band_eV": null, "below_conduction_band_eV": null}, {"charges": "+1/0", "above_valence_band_eV": null, "below_conduction_band_eV": null}]}, "ground_state": {"method": "r²SCAN", "program": "our DFT code", "energy_above_hull_meV_per_atom": 0, "magnetic_order": "none"}, "notes_on_the_results": {"notes": ["Charges from +4 to −2 were calculated, in a supercell of 60 atoms whose images lie 9.9 Å apart. There, at one mean-value k-point, away from Γ, VASP relaxed 26 defect structures with PBEsol, and then, with r²SCAN, the best at each charge that the defect held. A relaxation stops, often at its first step in the second functional, once it is predicted to gain under 4 meV more in the first or 8 meV in the second, and that gain is counted. One that runs out of steps may have up to 50 meV left. The size correction (after Kumagai and Oba) uses a static permittivity of 39.", "VASP then ran HSE06 on six of the defect's structures and on the perfect cell, with the atoms held. Those are the states that were stable in r²SCAN or might become so, with any other spin that lay lowest in PBEsol but that neither of the two could hold, and the hybrid hasn't tested any other charge. The valence-band top is the perfect cell's highest level, moved by r²SCAN's step from its k-point to the true top, and the gap of 3.6 eV is HSE06's by our DFT code.", "The study in r²SCAN has these doubts. At a charge of −2, but for the move of the conduction-band bottom to HSE06's, electrons are bound hardly more deeply than in the perfect crystal, if at all, and may lie on the host. So that charge isn't counted. An electron traps itself beside it by 0.40 eV, and in the perfect crystal by 0.36 eV, so the defect hardly binds it, and the energy and levels at a charge of +3 aren't counted. Whether a charge more negative than 0 is stable isn't known, since that turns on an energy that this method can't give. The hybrid ran only on its structures, so a level beside a charge of +3 and −2 isn't settled here either.", "As the Fermi level rises through the gap, the defect's charge seems to go from +4 to +3, then +1, then 0. (+4/+3) isn't settled: at a charge of +3, the study in r²SCAN, with self-interaction taken out, traps its electron, and the hybrid binds it less than that study does, and by under 0.6 eV if at all, on a structure from that study. Whatever that state's energy, the charges +4 and +2 cross 3.40 eV above the valence-band top and 0.22 eV below the conduction-band bottom. (+3/+1) isn't settled: at a charge of +3, the study in r²SCAN, with self-interaction taken out, traps its electron, and the hybrid binds it less than that study does, and by under 0.6 eV if at all, on a structure from that study. The charge of +1 may not be stable at all, since the state at a charge of +3 may lie lower. (+1/0) isn't settled: at a charge of 0, a further electron may well be held like the one before it, but this method can't show by how much. It isn't known whether the defect can turn negative.", "Counting from the valence-band top, the study from r²SCAN's energies, in the same gap, has (+4/+3) at 3.23 eV; (+3/+1) at 3.36 eV; (+1/−2) unsettled at 3.40 eV. That study's energy at a charge of +3 isn't plain r²SCAN's, whose self-interaction tends to spread a carrier. The trapped electron's energy is taken from its orbital, as calculated in the same structure without that carrier. Not all of that study's levels are settled.", "At a charge of +4, it has 6 O at 1.93 Å, where Zn had 6 O at 2.13 Å. At a charge of +1, with three unpaired electrons and 69% of the atoms' spin on one Mo, it has 6 O at 2.05 Å, where Zn had 6 O at 2.13 Å.", "At a charge of +4, HSE06 leaves a force of 0.9 eV/Å, net of any in the perfect cell, on an atom, so that state might gain up to some tenths of an eV by relaxing. With self-interaction taken out, the study in r²SCAN traps an electron 0.40 eV from the conduction-band bottom, at a charge of +3. Methods can differ by half an eV or more on such a carrier, even on one structure.", "These further numbers aren't settled. A state at a charge of +3 isn't counted, since a carrier is bound less than in r²SCAN with its self-interaction taken out. If it is counted, then by HSE06's own states, at +4, +3, +2, +1 and −2, (+4/+3) lies 0.27 eV below the conduction-band bottom, (+3/+1) lies 0.26 eV below the conduction-band bottom and (+1/−2) lies 0.00 eV below the conduction-band bottom."]}, "run_times": {"this_property": ["Our DFT code, r²SCAN single point (10 atoms, 4×4×4 k-mesh): 4 s on 4 vCPUs (Intel Xeon 6975P-C).", "Our DFT code, HSE06 single point with band energies (10 atoms, 4×4×4 k-mesh, bands at 2 k-points): 24 s on 16 vCPUs (AMD EPYC).", "Our DFT code, r²SCAN single point with band energies (10 atoms, 5×5×5 k-mesh, bands at 4 k-points): 4 s on 4 vCPUs (AMD EPYC).", "Our DFT code, r²SCAN DFPT Γ-point phonons, permittivity and Born charges with their ground state (10 atoms, 5×5×5 k-mesh, further k-points of its own for the field's response): 19 s on 16 vCPUs (AMD EPYC).", "pydefect, finite-size charge corrections, 40 runs: 1 to 3 s each on 4 vCPUs, summing to 83 s.", "Its runs, timed or not, include those on the perfect crystal, and the semilocal search for the defect's structures."]}}